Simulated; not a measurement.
{"formula": "GaOF", "space_group": "Fddd", "property": "electric field gradients and quadrupole couplings", "method": {"name": "r²SCAN", "program": "dft", "known_error": "In our tests on 74 crystals, 83 quadrupole couplings of various elements lay typically 10% from the measured ones, and within 25% four times in five, though small ones can be far off."}, "notes": ["The gradients are for atoms at rest. Vzz is the tensor's principal value of largest size. A coupling is the size of eQVzz/h, for the isotope's tabulated quadrupole moment Q (Stone, IAEA, INDC(NDS)-0833, 2021).", "The remaining notes are on the crystal's structure and ground state.", "The gap in r²SCAN is typically 20 to 30% too narrow, by our tests."], "caution": "The crystal's structure or ground state is in some doubt; see the notes after the results.", "values": {"sites": {"Ga": {"Vzz_1e21_V_per_m2": 5.81, "asymmetry": 0.79, "Vzz_axis": "at 45° to its shortest bond (to F)", "isotope": "69Ga", "quadrupole_coupling_size_MHz": 24.0, "highest_NQR_line_MHz": 13.2}, "O": {"Vzz_1e21_V_per_m2": -0.46, "asymmetry": 0.07, "isotope": "17O", "quadrupole_coupling_size_MHz": 0.286, "highest_NQR_line_MHz": 0.086}, "F": {"Vzz_1e21_V_per_m2": 14.7, "asymmetry": 0.09}}}, "structure": {"origin_choice": 2, "cell": {"a": 6.645, "b": 7.547, "c": 9.348}, "sites": [["Ga", "16f", 0.125, 0.4234, 0.125], ["O", "16g", 0.125, 0.125, 0.4869], ["F", "16c", 0, 0, 0]], "relaxed_in": "r²SCAN", "starting_structure": "a calculated one from the Open Quantum Materials Database"}, "ground_state": {"method": "r²SCAN", "program": "dft", "energy_above_hull_meV_per_atom": 86, "magnetic_order": "none"}, "notes_on_the_results": {"notes": ["By Löwdin's projections, Ga's p orbital along the axis of Vzz holds 0.36 electrons, and the two across it 0.41 each on average. These counts move charge from anions to cations, so they compare only between sites with like neighbours, and to about 0.03 electron. In our tests an imbalance of under 0.2 electron followed the gradient poorly.", "The remaining notes are on the crystal's structure and ground state.", "Another structure of this formula, one from OQMD in space group P4_12_12, lies 72 meV per atom below the crystal."]}, "run_times": {"this_property": ["r²SCAN single point with electric field gradients (12 atoms, 300 k-points): 11 s on 4 vCPUs (Intel Xeon).", "r²SCAN single point (12 atoms, 300 k-points): 18 s on 4 vCPUs (Intel Xeon).", "Together these used 1.9 vCPU-minutes."]}}